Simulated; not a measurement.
{"formula": "CaMg3SiN4", "space_group": "I4_1/a", "property": "point defect", "of": {"defect": "Al on Si's site"}, "method": {"name": "r²SCAN supercell at one k-point, searched from several starting structures in PBEsol, corrected for its size, and set against HSE06's band edges", "program": "VASP 6.6.1, with our DFT code for the band edges and the permittivity, and pydefect 0.10.1 for the correction", "known_error": "Twenty-four acceptors' levels were 0.26 eV from measured ones on average, and mostly too deep, and localised holes were up to 0.8 eV too deep; formation energies were 0.5 eV off for Schottky and Frenkel pairs, nearly all in halides, and a like calculation of neutral oxygen vacancies was 0.8 eV off."}, "notes": ["Charges from +1 to −1 were calculated, in a supercell of 72 atoms whose images lie 10.5 Å apart. There, at one mean-value k-point, away from Γ, VASP relaxed nine defect structures with PBEsol, and then, with r²SCAN, the best at each charge that the defect held. A relaxation stops, often at its first step in the second functional, once it is predicted to gain under 4 meV more in the first or 8 meV in the second, and that gain is counted. One that runs out of steps may have up to 50 meV left. The size correction (after Kumagai and Oba) uses a static permittivity of 12.6 to 15.0 by axis.", "The remaining notes are on the crystal's structure and ground state.", "The gap in r²SCAN is typically 20 to 30% too narrow, by our tests."], "caution": "Some of these results are doubtful; see the notes after them.", "structure": {"origin_choice": 2, "cell": {"a": 11.376, "c": 13.413}, "sites": [["Ca", "16f", 0.2255, 0.0148, 0.4037], ["Mg", "16f", 0.0067, 0.3841, 0.3221], ["Mg", "16f", 0.0155, 0.0886, 0.0605], ["Mg", "16f", 0.0294, 0.094, 0.5612], ["Si", "16f", 0.0399, 0.0693, 0.8032], ["N", "16f", 0.0398, 0.3992, 0.9137], ["N", "16f", 0.0539, 0.4289, 0.699], ["N", "16f", 0.0877, 0.4226, 0.1843], ["N", "16f", 0.0992, 0.42, 0.4537]], "relaxed_in": "r²SCAN", "starting_structure": "a measured one from the Crystallography Open Database"}, "values": {"host_band_gap_eV": 3.7, "stable_charges": [0, -1], "further_charges_may_be_stable": true, "transition_levels": [{"charges": "0/-1", "above_valence_band_eV": 0.8, "below_conduction_band_eV": 2.9, "kind": "hole localised at the defect"}], "formation_energy_with_fermi_level_at_valence_band_top_eV": {"+1": 1.82, "0": 1.47, "-1": 2.27}, "formation_energy_with_fermi_level_in_mid_gap_eV": 0.42, "growth_for_these_energies": {"favours_the_defect": "most", "chemical_potentials_from_elements_at_0_K_eV": {"Al": -2.29, "Si": -2.99}, "in_equilibrium_with": ["N₂ gas at 1000 K and 1 bar", "solid Mg₃N₂ from the Materials Project", "solid CaMg₂N₂ from the Materials Project", "solid CaMg₂Al₂N₄ from our own calculations"]}, "unpaired_electrons": {"0": 1, "-1": 0}, "capture_of_a_carrier": {"charge_before": 0, "captures": "electron", "zero_phonon_line_eV": 2.9, "relaxation_energy_eV": 0.63, "mean_phonon_energy_meV": 64, "huang_rhys_factor": 9.8, "classical_barrier_to_nonradiative_capture_eV": 2.04, "emission_peak_if_radiative_eV": 2.27, "emission_width_at_300_K_eV": 0.52}}, "ground_state": {"method": "r²SCAN", "program": "our DFT code", "energy_above_hull_meV_per_atom": 0, "magnetic_order": "none"}, "notes_on_the_results": {"notes": ["Aligned by the mean electrostatic potential, HSE06's valence-band top lies 0.58 eV below r²SCAN's, and its conduction-band bottom 0.02 eV above r²SCAN's, whose gap is 3.10 eV with the supercell's settings. Unless it is said below, a deep level stays put while those edges move, so its depth changes by that edge's shift.", "At the level (0/−1) the hole is localised on a pair of N that were 2.91 Å apart. Its energy is taken from the orbital that it empties, in the distorted cell with that orbital filled, since r²SCAN would spread it out, and moves with the valence-band top from r²SCAN to HSE06. It isn't known whether the defect can turn positive, since no starting structure put a second hole into the first one's distortion.", "At a charge of −1, it has 4 N at 1.86 to 1.89 Å, where Si had 4 N at 1.76 Å. At a charge of 0 the defect has the localised hole. It is shared by two N, which close from 2.91 to 2.77 Å and hold 34% of its orbital each.", "At a charge of +1 it or the atoms near it can rearrange, but the best such structure that was found misses being stable by 0.34 eV where it comes nearest: it has 4 N at 1.80 to 1.89 Å, where Si had 4 N at 1.76 Å, and lies 0.3 Å off the site, and one N atom has moved 0.8 Å off its site.", "At a charge of 0 the defect can capture an electron from the conduction-band bottom, which frees 2.90 eV. The atoms then move, by 1.4 amu^½ Å in mass-weighted distance, and give 0.63 eV to phonons, so the emission peaks at 2.27 eV. Of that relaxation, 0.28 eV is the correction for the cell's size, mostly for the ions' polarisation beyond it. The motion and its forces are only those within the cell. By the forces that set off that motion, the phonons' mean energy is 64 meV, and so the Huang–Rhys factor is 9.8. That makes the band 0.47 eV wide at half its height in the cold, and 0.52 eV at 300 K. The two states' parabolas cross 2.0 eV up, which is the classical barrier to capture without light. Any error in HSE06's gap passes into these energies. Stiff modes rule the phonons' mean energy, so the Huang–Rhys factor is a lower bound. In our tests in GaN, this method's emission peaks were 0.15 to 0.9 eV too low.", "By this method a hole also traps itself in the perfect crystal, by 0.24 eV, so no more than the rest of its depth binds it to the defect.", "N₂ is taken as no richer than at 1000 K and 1 bar, and all else is at 0 K. With the Fermi level less than 1.43 eV below the conduction-band bottom its energy is below zero, so it would form until it had pushed the Fermi level back.", "Only the nearest neighbours are listed, so longer bonds may be left out. HSE06 often makes so wide a gap too narrow, by a few tenths of an eV or, in the widest, by over 2 eV, so levels may lie further from one edge or both than is given, and one just inside the true gap may be missed. The edges' error also passes into the formation energies of charged states, and of those with a shallow or localised carrier."]}, "run_times": {"this_property": ["Our DFT code, r²SCAN single point (72 atoms, 16 k-points): 9 s on 16 vCPUs (AMD EPYC).", "Our DFT code, HSE06 single point with band energies (72 atoms, 2×2×2 k-mesh, bands at 1 k-point): 2.9 min on 32 vCPUs (AMD EPYC).", "Our DFT code, r²SCAN single point with band energies (72 atoms, 3×3×3 k-mesh, bands at 4 k-points): 15 s on 16 vCPUs (AMD EPYC).", "Our DFT code, r²SCAN DFPT Γ-point phonons, permittivity and Born charges with their ground state (72 atoms, 16 k-points, further k-points of its own for the field's response): 6.1 min on 16 vCPUs (AMD EPYC).", "pydefect, finite-size charge corrections, 14 runs: 2 to 3 s each on 4 vCPUs (AMD EPYC), summing to 31 s.", "Its runs, timed or not, include those on the perfect crystal, and any on an element, but not those behind its hull of competing phases."]}}